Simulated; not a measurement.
{"formula": "Sc6Cu2Zn", "space_group": "Immm", "property": "optical response and colour of a metal", "method": {"name": "r²SCAN", "program": "dft", "known_error": "In our tests on 21 metals, its reflectance near 633 nm missed the measured one by 4 percentage points in the median, but by 19 to 28 in copper, TiN and AuAl₂, and in an earlier test by 38 in VN."}, "notes": ["The spectrum is that of independent particles, without local fields or spin–orbit coupling. The free electrons' damping isn't calculated, but taken as 0.1 eV. The transitions between bands are smeared by 0.1 eV, and their lifetimes, which would smooth peaks and dips, are left out.", "A reflectance is a flat surface's at normal incidence, and the colour is that of its mirror reflection in daylight. They and ε are means over polarisations. The film is free-standing and has that mean ε, and the sunlight is AM1.5G. The sphere is far smaller than the wavelength, and a value for a range is a mean over photon energy.", "r²SCAN puts the filled d bands of Cu too high, so any transitions from them begin too low, in a true metal by some tenths of an eV.", "The lowest plasmon is taken as the first energy at which ε₁ rises through zero with an ε₂ under 2, or under 5 if that zero is sharp. The strongest peak of energy loss can lie far higher. Over 8 eV ε₁ often grazes zero, so the plasmon can be many eV wide, and another zero could have counted. Its energy hasn't been tested against measurement."], "values": {"unscreened_plasma_energy_of_free_electrons_eV": 1.59, "least_unscreened_plasma_energy_over_polarisations_eV": 1.45, "polarisation_of_plasmon_and_onset": "along b", "lowest_plasmon_eV": 13.18, "interband_onset_eV": null, "reflectance_percent": {"450 nm": 49, "550 nm": 52, "633 nm": 57, "650 nm": 57}, "permittivity_at_633_nm": {"ε1": -5.3, "ε2": 15}, "interband_ε2": {"0.5 eV": 80, "0.75 eV": 56, "1 eV": 39, "1.25 eV": 33, "1.5 eV": 24, "2 eV": 14, "3 eV": 8.9, "5 eV": 5.7}, "plasmonic_quality_−ε1/ε2_at_633_nm": 0.35, "colour_CIELAB": {"L*": 78, "a*": 2, "b*": 4, "C*": 4}, "sunlight_absorbed_by_an_opaque_piece_percent": 42, "daylight_through_a_10_nm_film_percent": 32, "width_of_hyperbolic_range_eV": 0.0, "absorption_of_a_small_sphere_in_water_um2_per_um3": {"400 to 700 nm": 23, "700 to 1350 nm": 5.4}, "mean_interband_ε2_from_800_to_2500_nm": 44}, "structure": {"cell": {"a": 8.837, "b": 8.971, "c": 9.187}, "sites": [["Sc", "8l", 0, 0.2148, 0.1758], ["Sc", "8m", 0.2998, 0, 0.2394], ["Sc", "8n", 0.3184, 0.276, 0], ["Cu", "4e", 0.1406, 0, 0], ["Cu", "4i", 0, 0, 0.3715], ["Zn", "2b", 0, 0.5, 0.5], ["Zn", "2d", 0.5, 0, 0.5]], "relaxed_in": "r²SCAN", "starting_structure": "a calculated one from the Alexandria database"}, "ground_state": {"method": "r²SCAN", "program": "dft", "energy_above_hull_meV_per_atom": 40, "magnetic_order": "none"}, "notes_on_the_results": {"notes": ["The free electrons' plasma energy is 1.59 eV (1.5 along a, 1.7 along b and 1.6 along c). The plasmon is given for light polarised along b, where the crystal conducts best. That polarisation's ε₁ first rises through zero at 0.78 eV, but with an ε₂ of 39 that is too damped to count as a plasmon. The lowest zero that is sharp, or has little loss, is the plasmon at 13.18 eV.", "Up to 8 eV, the mean ε₂ of the transitions between bands has a local peak of 6.5 at 6.1 eV. For light polarised along b, the ε₂ of the transitions between bands is already over 1 at 0.3 eV, the lowest energy that is looked at, so no onset is given. A clear window, in which it stays under 1 just above the plasmon, is looked for only where the plasmon lies under 5 eV.", "At 633 nm, by axis, ε is −2.7 + 14i along a, −3.5 + 14i along b and −9.6 + 17i along c. Depending on the polarisation, it reflects 52% along a, 53% along b and 64% along c, a contrast of 12 points.", "The absorption of a small sphere of it in water has no strong, clear peak between 0.5 and 5 eV, but rises to 74 μm² per μm³ by 5 eV. The sphere's plasmon needs ε₁ near −3.5 and a small ε₂.", "From 3.86 eV to 4.30 eV, ε₁ is negative for one polarisation and positive for another, and that is the widest of several such stretches. But to count as hyperbolic it has to be larger in size than ε₂ in both, and no such range is 0.05 eV wide. Within that stretch it comes nearest at 4.00 eV, where ε is −0.82 + 6.7i along a, 0.36 + 7.2i along b and 0.22 + 7.6i along c."]}, "run_times": {"this_property": ["r²SCAN single point with independent-particle optics (18 atoms, 192 k-points, 48-point k-mesh for the optics, 281 bands, k·p interpolation between the k-points): 58 s on 16 vCPUs (AMD EPYC)."]}}